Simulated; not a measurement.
{"formula": "Ga27As26N", "space_group": "P1", "property": "surface energy and band edges", "of": {"face": "(1 0 1)", "terminations": ["Ga, with As at 0.09 Å, Ga at 0.17 Å and GaAs2 at 0.42 Å beneath it as cut", "As, with Ga at 0.09 Å, As at 0.19 Å, Ga at 0.28 Å, As at 0.47 Å, Ga at 0.57 Å and GaAs2 at 0.82 Å beneath it as cut"]}, "method": {"name": "r²SCAN on a slab", "program": "dft"}, "notes": ["The cut breaks 9.3 Ga–As (2.43 to 2.53 Å) bonds per nm², for the two new faces together.", "The slab's two sides differ, so its energy and stress are their means, and any pair of numbers is in the order of the terminations.", "The slab is bare and stoichiometric. A learned potential (PET-OMat) chose its cut."], "caution": "Some of these results are doubtful; see the notes after them.", "structure": {"cell": {"a": 6.882, "b": 13.181, "c": 14.335, "alpha": 67.9, "beta": 85.42, "gamma": 85.01}, "sites": [["Ga", "1a", 0, 0, 0], ["Ga", "1a", 0.0177, 0.1609, 0.4059], ["Ga", "1a", 0.0405, 0.0774, 0.6989], ["Ga", "1a", 0.1148, 0.2237, 0.1156], ["Ga", "1a", 0.1475, 0.2975, 0.8168], ["Ga", "1a", 0.1812, 0.3713, 0.5194], ["Ga", "1a", 0.2198, 0.4449, 0.2231], ["Ga", "1a", 0.2599, 0.5225, 0.9256], ["Ga", "1a", 0.2938, 0.5942, 0.6295], ["Ga", "1a", 0.3386, 0.6636, 0.334], ["Ga", "1a", 0.3704, 0.7435, 0.0373], ["Ga", "1a", 0.4067, 0.8224, 0.7366], ["Ga", "1a", 0.4372, 0.8952, 0.4421], ["Ga", "1a", 0.482, 0.9686, 0.1477], ["Ga", "1a", 0.5194, 0.041, 0.8449], ["Ga", "1a", 0.573, 0.1292, 0.5289], ["Ga", "1a", 0.605, 0.1901, 0.2831], ["Ga", "1a", 0.6293, 0.2587, 0.9705], ["Ga", "1a", 0.6667, 0.3339, 0.6692], ["Ga", "1a", 0.7044, 0.3786, 0.3759], ["Ga", "1a", 0.7416, 0.4822, 0.0754], ["Ga", "1a", 0.7755, 0.5571, 0.7779], ["Ga", "1a", 0.8087, 0.6281, 0.4793], ["Ga", "1a", 0.8485, 0.6998, 0.1887], ["Ga", "1a", 0.8888, 0.7797, 0.8882], ["Ga", "1a", 0.9213, 0.8525, 0.5898], ["Ga", "1a", 0.9612, 0.9253, 0.2972], ["As", "1a", 0.0252, 0.804, 0.0298], ["As", "1a", 0.0615, 0.8817, 0.7291], ["As", "1a", 0.0897, 0.9627, 0.4333], ["As", "1a", 0.1371, 0.0294, 0.1391], ["As", "1a", 0.1745, 0.1032, 0.8408], ["As", "1a", 0.2103, 0.1797, 0.5378], ["As", "1a", 0.2466, 0.2488, 0.259], ["As", "1a", 0.2868, 0.3262, 0.9562], ["As", "1a", 0.3226, 0.3991, 0.6586], ["As", "1a", 0.368, 0.4664, 0.363], ["As", "1a", 0.3983, 0.5482, 0.066], ["As", "1a", 0.4342, 0.6257, 0.7666], ["As", "1a", 0.4671, 0.6983, 0.4716], ["As", "1a", 0.5096, 0.7718, 0.1768], ["As", "1a", 0.5456, 0.8452, 0.8783], ["As", "1a", 0.5833, 0.927, 0.577], ["As", "1a", 0.6216, 0.9983, 0.2883], ["As", "1a", 0.6572, 0.0671, 0.9875], ["As", "1a", 0.6947, 0.1435, 0.6832], ["As", "1a", 0.7669, 0.2855, 0.1136], ["As", "1a", 0.8032, 0.3612, 0.8104], ["As", "1a", 0.836, 0.4308, 0.5079], ["As", "1a", 0.8742, 0.5021, 0.2193], ["As", "1a", 0.9155, 0.5848, 0.917], ["As", "1a", 0.9494, 0.6567, 0.6188], ["As", "1a", 0.9932, 0.7295, 0.3248], ["N", "1a", 0.7264, 0.2146, 0.3984]], "relaxed_in": "r²SCAN", "starting_structure": "a calculated one from the Open Quantum Materials Database", "slab": {"atoms": 162, "thickness_A": 18.6, "surface_cell": {"a": 13.18, "b": 15.4, "gamma": 71.9}}}, "values": {"mean_surface_energy_J_per_m2": null, "ionisation_energy_eV": null, "electron_affinity_eV": null}, "ground_state": {"method": "r²SCAN", "program": "dft", "energy_above_hull_meV_per_atom": 28, "magnetic_order": "none"}, "notes_on_the_results": {"notes": ["As cut, the slab seems to have an electric field inside, from a polar cut or from charge that passes between its sides, and it wasn't relaxed. Another termination of this face needn't have one. Such a field tilts a slab's levels, and makes its energy depend on its thickness. So its figures are unreliable, and none is given as a value.", "The remaining notes are on the crystal's structure and ground state.", "At its size, the gap in r²SCAN is typically 20 to 40% too narrow, by our tests, and can be under half the real one."], "on_the_method": {"known_error": "None applies, since it gives no value."}}, "run_times": {"this_property": ["The learned potential PET-OMat, first guess at the structure, which DFT may not use (54 atoms): 14 s on 4 vCPUs (AMD EPYC).", "The learned potential PET-OMat, screening and relaxations of candidate slabs, 5 runs (at most 128 atoms): from 1.7 min (1 face) to 13 min (12 faces) on 16 vCPUs, summing to 24 min.", "r²SCAN single point, 26 runs: from 44 s (54 atoms, 30 k-points) to 9.1 min (162 atoms, 20 k-points, cell with vacuum) on 16 vCPUs, summing to 1.7 h.", "r²SCAN single point, 2 runs (54 atoms, 36 k-points): 8.3 to 8.8 min each on 4 vCPUs (Intel Xeon).", "r²SCAN single point, 5 runs: from 5.7 min (216 atoms, 9 k-points, cell with vacuum) to 20 min (216 atoms, 20 k-points, cell with vacuum) on 32 vCPUs, summing to 68 min.", "r²SCAN relaxation in a fixed cell (108 atoms, 4 k-points, cell with vacuum, 4 steps): 7 s on one H100 GPU.", "r²SCAN relaxation in a fixed cell, 3 runs (4 k-points, cell with vacuum, 5 steps): from 1.7 min (108 atoms) to 2.9 min (162 atoms) on 16 vCPUs (AMD EPYC), summing to 7.1 min.", "r²SCAN single point with band energies, 4 runs: from 20 s (54 atoms, 12 k-points, bands at 1 k-point) to 8.4 min (162 atoms, 6 k-points, bands at 14 k-points, cell with vacuum) on 16 vCPUs (AMD EPYC), summing to 18 min.", "HSE06 single point (54 atoms, 4 k-points): 1.7 min on 32 vCPUs (AMD EPYC).", "Together these used 78 vCPU-hours and 7 s of an H100.", "These runs were for 10 cuts of its faces together."]}}